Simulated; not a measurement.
{"formula": "LiTaF6", "space_group": "R-3", "property": "surface energy and band edges", "of": {"face": "(0 1 -1 2)", "termination": "F, with 2 F at 1.44 Å beneath it as cut"}, "method": {"name": "r²SCAN on a slab, with HSE06 for the band edges that are marked so", "program": "dft", "known_error": "In our tests on ten faces, ionisation energies were on average 0.4 eV off in HSE06 and 0.8 in r²SCAN, and up to 1.1 and 1.7 too low (MgO), and seven faces' affinities 0.3 and 0.4 eV off on average, and up to 0.9 and 1.2; the surface energy is untested."}, "notes": ["The band edges are the crystal's own, and leave out the face's states in the gap.", "The cut parts a slightly buckled plane of atoms, and a face that ends in the whole plane can have very different values.", "The cut breaks 7.1 Li–F (2.01 Å) bonds per nm², for the two new faces together.", "The slab is bare and stoichiometric. A learned potential (PET-OMat) chose its cut and starting positions, from which r²SCAN relaxed it, with its middle held. A reconstruction may have been missed.", "The remaining notes are on the crystal's structure and ground state.", "The gap of a halide in r²SCAN is typically 25 to 35% too narrow, by our tests.", "With spin–orbit coupling a gap in r²SCAN is usually too narrow, so it needn't be nearer the real one than the gap without."], "caution": "Some of these results are doubtful; see the notes after them.", "values": {"surface_energy_J_per_m2": 0.15, "ionisation_energy_eV": 10.95, "electron_affinity_eV": 3.82, "ionisation_energy_hse06_eV": 12.11, "electron_affinity_hse06_eV": 3.45, "gap_at_face_eV": 6.94, "filled_surface_states_above_valence_top_eV": 0.18, "tensile_surface_stress_averaged_over_directions_N_per_m": 0.1, "outer_atoms_move_out_from_slab_middle_A": {"F": 0.1}}, "structure": {"cell": {"a": 5.205, "c": 13.618}, "sites": [["Li", "3a", 0, 0, 0], ["Ta", "3b", 0, 0, 0.5], ["F", "18f", 0.0088, 0.4023, 0.2475]], "relaxed_in": "r²SCAN", "starting_structure": "a calculated one from the Materials Project", "slab": {"atoms": 40, "thickness_A": 18.8, "surface_cell": {"a": 5.2, "b": 5.44, "gamma": 90.0}}}, "ground_state": {"method": "r²SCAN", "program": "dft", "energy_above_hull_meV_per_atom": 0, "magnetic_order": "none"}, "notes_on_the_results": {"notes": ["The face is weakly bound and r²SCAN lacks long-range dispersion forces, so its surface energy may be too low.", "The gap is wider than any in our tests, so the band edges may be off by more than in those.", "The values leave out spin–orbit coupling, which takes the crystal's gap from 7.12 to 6.97 eV, and can move both band edges."]}, "run_times": {"this_property": ["The learned potential PET-OMat, first guess at the structure, which DFT may not use (8 atoms): 13 s on 4 vCPUs (AMD EPYC).", "The learned potential PET-OMat, screening and relaxations of candidate slabs, 3 runs (at most 128 atoms): from 2.3 min (1 face) to 9.6 min (14 faces) on 16 vCPUs (AMD EPYC), summing to 16 min.", "r²SCAN relaxation in a fixed cell, 2 runs (cell with vacuum, 6 steps): 25 s (24 atoms, 12 k-points) and 72 s (56 atoms, 6 k-points) on 4 vCPUs.", "r²SCAN relaxation in a fixed cell, 6 runs (cell with vacuum): from 16 s (40 atoms, 12 k-points, 6 steps) to 58 s (32 atoms, 12 k-points, 6 steps) on 16 vCPUs (AMD EPYC), summing to 3.2 min.", "r²SCAN single point, 7 runs: from 6 s (8 atoms, 108 k-points) to 42 s (56 atoms, 9 k-points, cell with vacuum) on 4 vCPUs, summing to 2.3 min.", "r²SCAN single point, 8 runs (cell with vacuum): from 10 s (56 atoms, 4 k-points) to 28 s (40 atoms, 16 k-points) on 16 vCPUs, summing to 2.2 min.", "r²SCAN single point with band energies, 4 runs (cell with vacuum): from 26 s (48 atoms, 12 k-points, bands at 29 k-points) to 39 s (80 atoms, 9 k-points, bands at 17 k-points) on 16 vCPUs (AMD EPYC), summing to 2.2 min.", "r²SCAN single point with band energies (8 atoms, 4×4×4 k-mesh, bands at 1 k-point): 4 s on 4 vCPUs (AMD EPYC).", "HSE06 single point with band energies (8 atoms, 4×4×4 k-mesh, bands at 1 k-point): 6 s on 16 vCPUs (AMD EPYC).", "HSE06 single point, 4 runs (cell with vacuum): from 28 s (24 atoms, 9 k-points) to 53 s (56 atoms, 4 k-points) on 16 vCPUs, summing to 2.9 min.", "Together these used 7.3 vCPU-hours.", "These runs were for 4 cuts of its faces together."]}}